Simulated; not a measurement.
{"formula": "AgCuCo2F8", "space_group": "Cmmm", "property": "magnetic moments under pressure", "method": {"name": "r²SCAN+U (U = 2.3 eV on Co), from cells of slightly less and more volume with the shape and atoms relaxed, at 0 K", "program": "dft", "known_error": "In our tests of r²SCAN on three strongly magnetic metals, the net moment's fall with pressure was within 12% of the measured one in two of them, but three times too small in YFe₂, and in 29 crystals whose d ln m/d ln V was 1 or more, another meta-GGA found no magnetic order in half, and typically differed by a factor of two in the rest."}, "notes": ["The remaining notes are on the crystal's structure and ground state.", "r²SCAN+U can choose the wrong magnetic order, or give one to a crystal that really has none."], "caution": "Some of these results are doubtful; see the notes after them.", "structure": {"cell": {"a": 6.662, "b": 6.774, "c": 6.531}, "sites": [["Ag", "2a", 0, 0, 0], ["Cu", "2d", 0, 0, 0.5], ["Co", "4l", 0, 0.5, 0.2595], ["F", "4i", 0, 0.3204, 0], ["F", "4j", 0, 0.3066, 0.5], ["F", "8o", 0.2002, 0, 0.2867]], "relaxed_in": "r²SCAN+U (U = 2.3 eV on Co)", "starting_structure": "a calculated one from the Alexandria database"}, "values": {"log_moment_slope_with_log_volume": 0.11, "hydrostatic_bulk_modulus_GPa": 105}, "ground_state": {"method": "r²SCAN+U", "program": "dft", "energy_above_hull_meV_per_atom": 33, "magnetic_order": "ferrimagnetic"}, "notes_on_the_results": {"notes": ["With 2% less and more volume (steps of 0.02 in ln V), and the shape and atoms relaxed, in the same magnetic order, the pressure changes by +2.21 and −1.99 GPa, which is a bulk modulus of 105 GPa. Each 1% of volume changes a by 0.39%, b by 0.44% and c by 0.18%.", "The integral of the spin density's size, which is 0.63 μB per atom, changes by −0.23% when squeezed and by +0.23% when stretched, so d ln m/d ln V is 0.11. The net moment doesn't change.", "Its elastic constants didn't settle whether the structure is mechanically stable, and these results are for it with its symmetry kept.", "The remaining notes are on the crystal's structure and ground state.", "The ground state's Fermi level lies about 0.3 eV below a gap of about 0.3 eV, with 1 hole between them for every 12 atoms.", "The crystal comes out as a metal with its U, which suits insulators: a U favours moments, and an order of charges or orbitals that would open a gap can be missed."]}, "run_times": {"this_property": ["r²SCAN+U relaxation in a fixed cell, 6 runs (12 atoms, 640 k-points, spin-polarised): from 29 s (2 steps) to 45 s (5 steps) on 16 vCPUs (AMD EPYC), summing to 3.7 min."]}}